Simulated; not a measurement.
{"series": "Re on Nb's site in different crystals", "what_changes": "the host, in order of its band gap", "about": "These values are gathered from the members' own records, and the series may have further members that aren't given here. A pair of members is compared in the methods that have both. The methods disagree on it if two put it in opposite orders, each by more than any stated margin, and it's otherwise too close to tell if one is within that margin. Signs are counted likewise. A percentage is null where the mean size is within the margin. Agreement between methods doesn't show that they're right.", "quantities": [{"quantity": "the donor level, at which it stops being positive, in eV below the conduction-band bottom", "methods_and_checks": ["Each member is one guest atom in a supercell at one k-point, corrected for the cell's size, and usually by a larger cell in r²SCAN, which in narrow gaps has four. With VASP its structures were searched for in PBEsol and relaxed in r²SCAN, with rVV10 where that is named. The hybrids HSE06 and DD-RSH-CAM, in our DFT code, start mainly from those and from each other's, and r²SCAN's levels are set against HSE06's band edges, so the three aren't independent. Spin–orbit coupling is left out. Where an element has several sites, members may be on different ones. A value that isn't settled is left out, and the members' own records have further doubts. On 104 measured levels r²SCAN was 14% of the gap off on average, which passed our mark. It missed on 3d metals on a site and in Ge. On 105 measured levels HSE06 was 13% of the gap off on average, which passed our mark. It missed on 3d metals on a site, on interstitials and in Ge. On 98 measured levels DD-RSH-CAM was 16% of the gap off on average, which passed our mark. It missed on 3d metals on a site, on interstitials, in Ge, on single acceptors, on interstitial hydrogen and on 3d metals. The tests of the method as it's run here weren't blind: the calculation, and our rules for which values count, were refined after results on those cases had been seen, though nothing was fitted to them. In earlier blind tests against measurement, all three passed our mark on hydrogen and missed it on single donors, and r²SCAN passed it on 3d metals and missed it on single acceptors. A level in the gap is never negative, so the tally of signs says nothing here."], "members": [{"member": "Nb2O5 (C2/c)", "note": "It has no larger supercell.", "r²SCAN": 1.11, "HSE06": 1.2, "DD-RSH-CAM": 1.62}, {"member": "LiNbO3 (R3c)", "r²SCAN": 1.76, "HSE06": 1.86, "DD-RSH-CAM": 2.46}], "agreement": {"margin": 0.05, "all methods": {"on_each_member's_sign": {"agree": 2, "disagree": 0}, "on_each_pair's_order": {"agree": 1, "disagree": 0}}, "HSE06 against r²SCAN": {"on_each_member's_sign": {"agree": 2, "disagree": 0}, "on_each_pair's_order": {"agree": 1, "disagree": 0}, "mean_difference": 0.095, "mean_absolute_difference_as_percent_of_the_mean_size": 6.6, "mean_absolute_difference_in_changes_between_members_as_percent_of_their_mean_size": 1.5}, "DD-RSH-CAM against r²SCAN": {"on_each_member's_sign": {"agree": 2, "disagree": 0}, "on_each_pair's_order": {"agree": 1, "disagree": 0}, "mean_difference": 0.605, "mean_absolute_difference_as_percent_of_the_mean_size": 42.2, "mean_absolute_difference_in_changes_between_members_as_percent_of_their_mean_size": 29.2}}}, {"quantity": "the acceptor level, at which it turns negative, in eV above the valence-band top", "methods_and_checks": ["Each member is one guest atom in a supercell at one k-point, corrected for the cell's size, and usually by a larger cell in r²SCAN, which in narrow gaps has four. With VASP its structures were searched for in PBEsol and relaxed in r²SCAN, with rVV10 where that is named. The hybrids HSE06 and DD-RSH-CAM, in our DFT code, start mainly from those and from each other's, and r²SCAN's levels are set against HSE06's band edges, so the three aren't independent. Spin–orbit coupling is left out. Where an element has several sites, members may be on different ones. A value that isn't settled is left out, and the members' own records have further doubts. On 104 measured levels r²SCAN was 14% of the gap off on average, which passed our mark. It missed on 3d metals on a site and in Ge. On 105 measured levels HSE06 was 13% of the gap off on average, which passed our mark. It missed on 3d metals on a site, on interstitials and in Ge. On 98 measured levels DD-RSH-CAM was 16% of the gap off on average, which passed our mark. It missed on 3d metals on a site, on interstitials, in Ge, on single acceptors, on interstitial hydrogen and on 3d metals. The tests of the method as it's run here weren't blind: the calculation, and our rules for which values count, were refined after results on those cases had been seen, though nothing was fitted to them. In earlier blind tests against measurement, all three passed our mark on hydrogen and missed it on single donors, and r²SCAN passed it on 3d metals and missed it on single acceptors. A level in the gap is never negative, so the tally of signs says nothing here."], "members": [{"member": "Nb2O5 (C2/c)", "note": "It has no larger supercell.", "r²SCAN": 3.04, "HSE06": 2.97, "DD-RSH-CAM": 3.25}, {"member": "LiNbO3 (R3c)", "r²SCAN": 3.46, "HSE06": 3.45, "DD-RSH-CAM": 3.89}], "agreement": {"margin": 0.05, "all methods": {"on_each_member's_sign": {"agree": 2, "disagree": 0}, "on_each_pair's_order": {"agree": 1, "disagree": 0}}, "HSE06 against r²SCAN": {"on_each_member's_sign": {"agree": 2, "disagree": 0}, "on_each_pair's_order": {"agree": 1, "disagree": 0}, "mean_difference": -0.04, "mean_absolute_difference_as_percent_of_the_mean_size": 1.2, "mean_absolute_difference_in_changes_between_members_as_percent_of_their_mean_size": 14.3}, "DD-RSH-CAM against r²SCAN": {"on_each_member's_sign": {"agree": 2, "disagree": 0}, "on_each_pair's_order": {"agree": 1, "disagree": 0}, "mean_difference": 0.32, "mean_absolute_difference_as_percent_of_the_mean_size": 9.8, "mean_absolute_difference_in_changes_between_members_as_percent_of_their_mean_size": 52.4}}}, {"quantity": "formation energy from the elements at 0 K, with the Fermi level in mid-gap, in eV", "methods_and_checks": ["The guest comes from its element at 0 K, and any atom that it replaces returns to its own, so no compound limits their chemical potentials. The Fermi level is in the middle of HSE06's gap, and each method has its own lowest charge there. The elements have r²SCAN's structures and magnetic orders in each method, but for weak moments and moves worth under 0.05 eV, and any change that r²SCAN found in a larger supercell is added in each. Unless it's noted otherwise, the r²SCAN and rev-vdW-DF2 values are VASP's, shifted by our DFT code's difference from it on single points in r²SCAN. The HSE06 value comes from the same code and supercells as its levels, with no dispersion forces. The rev-vdW-DF2 value comes from single points in VASP on r²SCAN's structures and spins, at each charge within 0.5 eV of the lowest in r²SCAN. HSE06's and rev-vdW-DF2's formation energies haven't been checked against measurements."], "members": [{"member": "Nb2O5 (C2/c)", "note": "It has no larger supercell.", "r²SCAN": 3.27, "rev-vdW-DF2": 3.13}, {"member": "LiNbO3 (R3c)", "note": "HSE06's value rests on elemental Nb and Re, and a hybrid is poorly suited to a metal with partly filled d bands.", "r²SCAN": 3.58, "HSE06": 4.03, "rev-vdW-DF2": 3.42}], "agreement": {"margin": 0.1, "all methods": {"on_each_member's_sign": {"agree": 2, "disagree": 0}, "on_each_pair's_order": {"agree": 1, "disagree": 0}}, "rev-vdW-DF2 against r²SCAN": {"on_each_member's_sign": {"agree": 2, "disagree": 0}, "on_each_pair's_order": {"agree": 1, "disagree": 0}, "mean_difference": -0.15, "mean_absolute_difference_as_percent_of_the_mean_size": 4.4, "mean_absolute_difference_in_changes_between_members_as_percent_of_their_mean_size": 6.5}}}]}